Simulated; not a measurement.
{"formula": "Mg7TiH16", "space_group": "Fm-3m", "property": "orbital make-up of the electronic states", "method": {"name": "r²SCAN, with Löwdin's projections of the states", "program": "our DFT code", "known_error": "In our tests on 61 crystals, our DFT code and VASP agreed within 0.05 eV on a centre and 1 point on a share nine times in ten, but another choice of orbitals often changes a share by 10 to 60% of itself, and typically moves a centre by 0.1 eV, or by 0.3 for an early metal's d and 0.7 for a metal's p."}, "notes": ["Our DFT code projects the states on free atoms' orbitals, made orthogonal by Löwdin's method, and our own script averages over energy, so counts and shares are approximate.", "A shell's centre is the mean energy of the middle 80% of its filled states, over all its element's atoms, and its marks are the means around their 10% and 90% points. Its count includes its share of the bonds, so a formally empty shell has one too.", "Energies are from the Fermi level, and states are counted down to −12 eV, or −17 for Ti 3d. A shell may have gaps between its marks, so its centre is a mean and needn't be a level. Weight in a distant band can pull a mark far out, and the centre too.", "Densities of states are of both spins, and are converged to about 5%, except beside narrow peaks and in dips. Those at the Fermi level are averaged over about 0.1 eV, so beside a steep edge they take in its tail.", "The remaining notes are on the crystal's structure and ground state.", "r²SCAN can give a metal moments that are too large, or that the real one lacks, and can choose the wrong order."], "caution": "Some of these results are doubtful; see the notes after them.", "structure": {"cell": {"a": 9.353}, "sites": [["Mg", "4a", 0, 0, 0], ["Mg", "24d", 0, 0.25, 0.25], ["Ti", "4b", 0.5, 0.5, 0.5], ["H", "32f", 0.1267, 0.1267, 0.1267], ["H", "32f", 0.3793, 0.3793, 0.3793]], "relaxed_in": "r²SCAN", "starting_structure": "a calculated one from the Materials Project"}, "values": {"filled_shells": {"Ti 3d": {"electrons_per_atom": 3.1, "centre_eV": -2.29, "lower_mark_eV": -5.7, "upper_mark_eV": -0.7}, "H 1s": {"electrons_per_atom": 1.6, "centre_eV": -5.39, "lower_mark_eV": -8.4, "upper_mark_eV": -2.6}}, "states_at_the_fermi_level_per_eV_per_atom": 0.033, "mean_states_per_eV_per_atom_in_ranges_from_the_fermi_level": {"−1.5 to 0 eV": 0.087, "−0.3 to 0 eV": 0.027, "0 to 0.3 eV": 0.044, "0 to 1.5 eV": 0.092}, "shares_at_the_fermi_level_percent": {"H 1s": 31, "Ti 3d": 29, "the rest": 40}, "states_at_the_fermi_level_per_eV_per_atom_of_its_element": {"Ti 3d": 0.23, "H 1s": 0.015}}, "ground_state": {"method": "r²SCAN", "program": "our DFT code", "energy_above_hull_meV_per_atom": 82, "magnetic_order": "antiferromagnetic"}, "notes_on_the_results": {"notes": ["Within 1.5 eV of the Fermi level the density of states, per eV and atom and averaged over about 0.1 eV, is highest (0.21) at −0.75 eV. It stays above half of that from −1.18 to −0.63 eV. Within 1.5 eV of the Fermi level it is lowest (0.021) at −0.35 eV.", "The rest of the states lies in shells that aren't named, such as most elements' outer s, or in no orbital, as between the atoms. At the Fermi level it is so large that the named shells are a poor description. Most metals' empty p shells aren't projected on, so their neighbours' counts and shares take in part of that weight."]}, "run_times": {"this_property": ["Our DFT code, r²SCAN single point with density of states (48 atoms, 144 k-points, 700-point k-mesh for the density of states, spin-polarised): 83 s on 16 vCPUs (AMD EPYC)."]}}